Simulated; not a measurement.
{"formula": "LaInBi2", "space_group": "P4/mmm", "property": "plasma frequency and Fermi velocity", "method": {"name": "r²SCAN+rVV10", "program": "The DFT code and BoltzTraP2 26.3.1", "known_error": "In our tests on 28 metals, its plasma frequencies missed the measured ones by 13% in the median and were mostly too high, most of all in the magnets Fe and FeSn, at 1.7 and 2.6 times the measured."}, "notes": ["BoltzTraP2 interpolated the bands from 990 irreducible k-points. The sums over the Fermi surface are at 300 K, without spin–orbit coupling. The plasma frequency is Drude's, unscreened. All electrons are taken to have one mean free path λ, which isn't calculated. Correlations that make electrons heavier are left out."], "values": {"plasma_frequency_eV": 4.51, "rms_fermi_velocity_1e5_m_per_s": 6.84, "resistivity_times_mean_free_path_1e-16_ohm_m2": 18.2, "lowest_plasma_frequency_eV": 3.95, "highest_plasma_frequency_eV": 5.45, "resistivity_times_mean_free_path_along_best_axis_1e-16_ohm_m2": 12.2, "resistivity_times_mean_free_path_along_worst_axis_1e-16_ohm_m2": 24.0}, "structure": {"cell": {"a": 4.318, "c": 6.626}, "sites": [["La", "1a", 0, 0, 0], ["In", "1b", 0, 0, 0.5], ["Bi", "2h", 0.5, 0.5, 0.2457]], "relaxed_in": "r²SCAN+rVV10", "starting_structure": "a calculated one from the Alexandria database"}, "ground_state": {"method": "r²SCAN+rVV10", "program": "dft", "energy_above_hull_meV_per_atom": 88, "magnetic_order": "none"}, "notes_on_the_results": {"notes": ["The plasma frequency is 3.95 eV in the ab plane and 5.45 along c, with a root mean square of 4.51. On their own k-mesh, these sums have 0.51 states per eV and atom at the Fermi level.", "The resistivity times λ is 24.0 × 10⁻¹⁶ Ω m² in the ab plane and 12.2 along c, with a harmonic mean of 18.2.", "The remaining notes are on the crystal's structure and ground state.", "Another structure of this formula, one built by analogy with a form of LaGaBi₂, in space group P6/mmm, lies 80 meV per atom below the crystal."]}, "run_times": {"this_property": ["r²SCAN+rVV10 single point with band energies, 2 runs (4 atoms, 384 k-points): 12 s (bands at 72 k-points) and 14 s (bands at 165 k-points) on 4 vCPUs (Intel Xeon).", "r²SCAN+rVV10 single point with band energies, 5 runs (4 atoms, 384 k-points): from 4 s (bands at 320 k-points) to 13 s (bands at 990 k-points) on 16 vCPUs, summing to 38 s.", "BoltzTraP2, band interpolation and Boltzmann transport, 4 runs (4 atoms, 4 bands): from 11 s (72 irreducible k-points) to 13 s (990 irreducible k-points) on 4 vCPUs (AMD EPYC), summing to 47 s.", "Together these used 15 vCPU-minutes."]}}